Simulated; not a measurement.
{"formula": "Sr2Cr2F10·H2O", "space_group": "Cmce", "property": "effective masses", "method": {"name": "r²SCAN+U without spin–orbit coupling or phonons, as the bare bands' conductivity masses, averaged over each edge's carriers at 300 K", "program": "The DFT code and BoltzTraP2 26.3.1"}, "notes": ["A carrier's mass is the harmonic mean over directions.", "The distance to the next band is the least at one k-point, among the states within 0.1 eV of the edge.", "The masses are averaged over magnetic domains.", "The moments are held in their order, which a real crystal may have lost at 300 K. Another order, even of nearly the same energy, can halve or double a heavy mass.", "Values are capped at 50 mₑ. A heavier mass is only rough, and the interpolation's noise can make it far too light.", "These masses can depend strongly on the U, and with the same U two codes differed by a quarter in one of our tests. Real carriers in such a crystal may hop as small polarons, which are left out.", "Coordinates of k are in the reciprocal axes of the conventional cell.", "The remaining notes are on the crystal's structure and ground state.", "In our tests on five chlorides and bromides, the gap in r²SCAN with a U was up to 1.5 eV too narrow. We have tested no fluoride, whose gap may be several eV too narrow.", "r²SCAN+U can choose the wrong magnetic order, or give one to a crystal that really has none."], "caution": "Some of these results are doubtful; see the notes after them.", "values": {"electron_mass_mₑ": 2.1, "electron_masses_by_direction_mₑ": {"along a": 0.69, "along c": "over 50", "along b": "over 50"}, "electron_density_of_states_mass_mₑ": 8.6, "effective_density_of_conduction_states_at_300_K_per_cm3": 6.3e+20, "conduction_bottom_at": "zone-boundary point k = (0, 1, 0)", "distance_to_the_next_conduction_band_of_its_spin_eV": 0.0, "hole_mass_mₑ": "over 50", "hole_masses_by_direction_mₑ": {"along c": "over 50", "along b": "over 50", "along a": "over 50"}, "hole_density_of_states_mass_mₑ": 32, "effective_density_of_valence_states_at_300_K_per_cm3": 4.5e+21, "valence_top_at": "zone-boundary point k = (0, 1, 0)", "distance_to_the_next_valence_band_of_its_spin_eV": 0.0}, "structure": {"cell": {"a": 7.776, "b": 19.723, "c": 10.746}, "sites": [["Sr", "8e", 0.25, 0.2188, 0.25], ["Sr", "8f", 0, 0.1183, 0.5469], ["Cr", "8e", 0.25, 0.0343, 0.25], ["Cr", "8f", 0, 0.1841, 0.9338], ["O", "8f", 0, 0.085, 0.9546], ["H", "16g", 0.103, 0.0615, 0.9235], ["F", "8f", 0, 0.0308, 0.2128], ["F", "8f", 0, 0.1797, 0.7554], ["F", "8f", 0, 0.1988, 0.1105], ["F", "8f", 0, 0.2191, 0.3998], ["F", "16g", 0.202, 0.1046, 0.3653], ["F", "16g", 0.2104, 0.0339, 0.6271], ["F", "16g", 0.2423, 0.1885, 0.9225]], "relaxed_in": "r²SCAN+U (U = 1 eV on Cr)", "starting_structure": "a measured one from the Crystallography Open Database"}, "ground_state": {"method": "r²SCAN+U", "program": "dft", "energy_above_hull_meV_per_atom": 0, "magnetic_order": "antiferromagnetic", "kind_of_order_is_decided_in_this_method": false}, "notes_on_the_results": {"notes": ["Electrons, whose edge lies at the zone-boundary point k = (0, 1, 0): 0.69 mₑ along a, 1100 along c and 46000 along b, with a harmonic mean of 2.08. Their density-of-states mass, with all bands and valleys, is 8.57 mₑ. At the edge's own wavevector, the next band of its spin lies 0.01 eV higher. Among the states within 0.1 eV of the edge, that vertical distance falls to zero.", "Holes, whose edge lies at the zone-boundary point k = (0, 1, 0): 70 mₑ along c, 220 along b and 1000 along a, with a harmonic mean of 150. Their density-of-states mass, with all bands and valleys, is 31.9 mₑ. Two bands of one spin meet at the edge, to within 5 meV.", "The remaining notes are on the crystal's structure and ground state.", "The magnetic order is undecided, since the lowest states are too close to rank with confidence.", "The gap depends on the order: in r²SCAN+U and on the same k-points, another state, with a net moment of 3.0 μB per formula unit, has a gap that is 0.08 eV narrower."], "on_the_method": {"known_error": "We have no test on magnets or on bands as narrow as its holes', whose masses depend strongly on the functional and the U, and whose real carriers often hop as small polarons."}}, "run_times": {"this_property": ["r²SCAN+U single point with band energies, 9 runs (68 atoms, 48 k-points, spin-polarised): from 2.8 min (bands at 1 k-point) to 18 min (bands at 202 k-points) on 16 vCPUs (Intel Xeon), summing to 96 min.", "BoltzTraP2, band interpolation and Boltzmann transport (68 atoms, 28 bands, 456 irreducible k-points): 9 s on 4 vCPUs (AMD EPYC).", "Together these used 25 vCPU-hours."]}}